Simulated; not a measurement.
{"formula": "ZrTaB3", "space_group": "Cmcm", "property": "Bader charges", "method": {"name": "r²SCAN, with Bader's analysis of the density", "program": "our DFT code", "known_error": "In our tests on over 100 crystals, our DFT code's and VASP's mean charges of an element differed by 0.01 e in the median, and by about 0.3 e at most, in perchlorates, where our DFT code's match a calculation with all the electrons."}, "notes": ["Sites are numbered by element in the order of the structure's list, and are given only where an element's atoms differ by 0.05 e or more.", "A Bader charge is not an oxidation state: in a salt it's usually smaller, and in an alloy it also counts how the atoms share the space.", "Our own script averages the atoms' charges, and gives any maximum of the density on a bond between two like atoms of a non-metal or metalloid to those atoms.", "Electrons between the atoms, as in an electride, count as an atom's unless the density has a maximum there.", "The values leave out spin–orbit coupling."], "structure": {"cell": {"a": 3.42, "b": 19.655, "c": 3.165}, "sites": [["Zr", "4c", 0, 0.0704, 0.25], ["Ta", "4c", 0, 0.7955, 0.25], ["B", "4c", 0, 0.3826, 0.25], ["B", "4c", 0, 0.4765, 0.25], ["B", "4c", 0, 0.6675, 0.25]], "relaxed_in": "r²SCAN", "starting_structure": "a calculated one, made by putting other elements into a structure from the Materials Project or the Crystallography Open Database and relaxing it with the learned potential PET-OMat"}, "values": {"mean_charges_e": {"Zr": 1.67, "Ta": 1.14, "B": -0.94}, "charges_of_unlike_sites_e": {"B1": -0.89, "B2": -0.83, "B3": -1.09}, "mean_basin_volumes_Å3": {"Zr": 11.3, "Ta": 13.4, "B": 9.5}}, "ground_state": {"method": "r²SCAN", "program": "our DFT code", "energy_above_hull_meV_per_atom": 29, "magnetic_order": "none"}, "run_times": {"this_property": ["Our DFT code, r²SCAN single point with Bader charges (10 atoms, 810 k-points): 40 s on 4 vCPUs (AMD EPYC)."]}}